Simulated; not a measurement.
{"formula": "Rb2ZnTe2", "space_group": "Ibam", "property": "effective masses", "method": {"name": "r²SCAN+rVV10 without spin–orbit coupling or phonons, as the bare bands' conductivity masses, averaged over each edge's carriers at 300 K", "program": "Our DFT code and BoltzTraP2 26.3.1", "known_error": "In our tests against HSE06 with spin–orbit coupling, r²SCAN's mean masses were 8% off for the electrons of 12 semiconductors and 13% off for the holes of nine, which were mostly too light."}, "notes": ["A carrier's mass is the harmonic mean over directions.", "The distance to the next band is the least at one k-point, among the states within 0.1 eV of the edge.", "Spin–orbit coupling on its heavy atoms can change the masses markedly.", "Coordinates of k are in the reciprocal axes of the conventional cell.", "The remaining notes are on the crystal's structure and ground state.", "The gap in r²SCAN+rVV10 is typically 20 to 30% too narrow, by our tests.", "With spin–orbit coupling a gap in r²SCAN+rVV10 is usually too narrow, so it needn't be nearer the real one than the gap without."], "caution": "Some of these results are doubtful; see the notes after them.", "structure": {"cell": {"a": 7.474, "b": 14.497, "c": 7.005}, "sites": [["Rb", "8j", 0.1803, 0.3576, 0], ["Zn", "4a", 0, 0, 0.25], ["Te", "8j", 0.1871, 0.1034, 0]], "relaxed_in": "r²SCAN+rVV10", "starting_structure": "a calculated one, made by putting other elements into a structure from the Materials Project or the Crystallography Open Database and relaxing it with the learned potential PET-OMat"}, "values": {"electron_mass_mₑ": 1.0, "electron_masses_by_direction_mₑ": {"along c": 0.84, "along b": 0.98, "along a": 1.3}, "electron_density_of_states_mass_mₑ": 1.6, "effective_density_of_conduction_states_at_300_K_per_cm3": 5.3e+19, "conduction_bottom_at": "near k = (0, 1, 0.25)", "distance_to_the_next_conduction_band_eV": 0.49, "hole_mass_mₑ": 2.1, "hole_masses_by_direction_mₑ": {"along a": 1.3, "along c": 2.9, "along b": 3.6}, "hole_density_of_states_mass_mₑ": 4.1, "effective_density_of_valence_states_at_300_K_per_cm3": 2.1e+20, "valence_top_at": "near k = (0, 0, 0.17)", "distance_to_the_next_valence_band_eV": 0.0}, "ground_state": {"method": "r²SCAN+rVV10", "program": "our DFT code", "energy_above_hull_meV_per_atom": 0, "magnetic_order": "none"}, "repeats": [{"of": "a calculation of effective masses", "report": ["Carrier masses, on the structure that our DFT code relaxed, by BoltzTraP2 on VASP's bands in r²SCAN+rVV10 without spin–orbit coupling, whose gap is 2.53 eV. They are averaged over the carriers in all of a band edge's valleys at 300 K, with one relaxation time. Below, k is in the reciprocal axes of the conventional cell.", "Electrons, whose edge lies at a point near k = (0, 1, 0.25): 0.83 mₑ along c, 0.98 along b and 1.33 along a, with a harmonic mean of 1.01. Their density-of-states mass, with all bands and valleys, is 1.67 mₑ. At the edge's own wavevector, the next band lies 0.89 eV higher. Among the states within 0.1 eV of the edge, that vertical distance falls to about 0.50 eV.", "Holes, whose edge lies at a point near k = (0, 0, 0.16): 1.27 mₑ along a, 2.92 along c and 3.62 along b, with a harmonic mean of 2.13. Their density-of-states mass, with all bands and valleys, is 4.04 mₑ. At the edge's own wavevector, the next band lies 0.04 eV lower. Among the states within 0.1 eV of the edge, that vertical distance falls to zero.", "Each run chooses its own uniform k-mesh, which here has 128 points, so part of any difference from another run may be the mesh's."], "run_times": {"this_calculation": ["BoltzTraP2, band interpolation and Boltzmann transport (10 atoms, 6 bands, 605 irreducible k-points): 17 s on 4 vCPUs (AMD EPYC)."]}}], "notes_on_the_results": {"notes": ["HSE06 puts the conduction bottom at Γ, so the electrons' masses may differ from these."]}, "run_times": {"this_property": ["Our DFT code, r²SCAN+rVV10 single point with band energies, 2 runs (10 atoms, 32 k-points): 19 s (bands at 2 k-points) and 28 s (bands at 30 k-points) on 4 vCPUs (Intel Xeon).", "Our DFT code, r²SCAN+rVV10 single point with band energies, 5 runs (10 atoms, 32 k-points): from 10 s (bands at 258 k-points) to 45 s (bands at 320 k-points) on 16 vCPUs, summing to 1.9 min.", "BoltzTraP2, band interpolation and Boltzmann transport (10 atoms, 6 bands, 596 irreducible k-points): 11 s on 4 vCPUs (AMD EPYC).", "Together these used 34 vCPU-minutes."]}}